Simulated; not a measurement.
{"formula": "C16H14O4", "space_group": "P-1", "property": "effective masses", "method": {"name": "r²SCAN+rVV10 without spin–orbit coupling or phonons, as the bare bands' conductivity masses, averaged over each edge's carriers at 300 K", "program": "The DFT code and BoltzTraP2 26.3.1"}, "notes": ["A carrier's mass is the harmonic mean over directions.", "The distance to the next band is the least at one k-point, among the states within 0.1 eV of the edge.", "Values are capped at 50 mₑ. A heavier mass is only rough, and the interpolation's noise can make it far too light.", "Coordinates of k are in the reciprocal axes of the conventional cell.", "The remaining notes are on the crystal's structure and ground state.", "In a crystal of molecules, the gap in r²SCAN+rVV10 was typically 35 to 45% narrower than by G₀W₀ in our tests."], "values": {"electron_mass_mₑ": 8.1, "electron_masses_by_direction_mₑ": {"along a": 2.8, "at 8° from b": "over 50", "normal to the ab plane": "over 50"}, "electron_density_of_states_mass_mₑ": 8.4, "effective_density_of_conduction_states_at_300_K_per_cm3": 6.1e+20, "conduction_bottom_at": "Γ", "distance_to_the_next_conduction_band_eV": 0.01, "hole_mass_mₑ": 8.2, "hole_masses_by_direction_mₑ": {"along a": 2.8, "at 5° from the normal to the ac plane": "over 50", "at 5° from c": "over 50"}, "hole_density_of_states_mass_mₑ": 9.3, "effective_density_of_valence_states_at_300_K_per_cm3": 7.1e+20, "valence_top_at": "zone-boundary point k = (0, 0, 0.5)", "distance_to_the_next_valence_band_eV": 0.09}, "structure": {"cell": {"a": 6.287, "b": 9.812, "c": 10.338, "alpha": 113.92, "beta": 90.39, "gamma": 97.87}, "sites": [["C", "2i", 0.0106, 0.3693, 0.1088], ["C", "2i", 0.0201, 0.5314, 0.1792], ["C", "2i", 0.0212, 0.7543, 0.6669], ["C", "2i", 0.0548, 0.8469, 0.3206], ["C", "2i", 0.0947, 0.8453, 0.8204], ["C", "2i", 0.1328, 0.2444, 0.6709], ["C", "2i", 0.1491, 0.4023, 0.7387], ["C", "2i", 0.1779, 0.7362, 0.8784], ["C", "2i", 0.1734, 0.6864, 0.5866], ["C", "2i", 0.1997, 0.6258, 0.1659], ["C", "2i", 0.2171, 0.7827, 0.241], ["C", "2i", 0.2885, 0.9659, 0.8318], ["C", "2i", 0.3382, 0.4951, 0.7238], ["C", "2i", 0.3597, 0.6642, 0.7884], ["C", "2i", 0.3879, 0.7175, 0.6654], ["C", "2i", 0.4596, 0.8893, 0.7328], ["H", "2i", 0.0332, 0.1033, 0.1153], ["H", "2i", 0.0691, 0.9683, 0.378], ["H", "2i", 0.1427, 0.2552, 0.3731], ["H", "2i", 0.15, 0.6152, 0.4741], ["H", "2i", 0.2339, 0.0525, 0.8049], ["H", "2i", 0.2421, 0.8053, 0.9881], ["H", "2i", 0.3202, 0.4605, 0.0422], ["H", "2i", 0.3533, 0.0225, 0.9425], ["H", "2i", 0.3631, 0.851, 0.2339], ["H", "2i", 0.4049, 0.2624, 0.6034], ["H", "2i", 0.383, 0.0849, 0.2093], ["H", "2i", 0.479, 0.9279, 0.6476], ["H", "2i", 0.5124, 0.703, 0.8534], ["H", "2i", 0.5069, 0.6588, 0.5975], ["O", "2i", 0.1579, 0.3133, 0.0353], ["O", "2i", 0.2901, 0.177, 0.596], ["O", "2i", 0.357, 0.573, 0.0826], ["O", "2i", 0.4875, 0.4368, 0.6539]], "relaxed_in": "r²SCAN+rVV10", "starting_structure": "a measured one from the Crystallography Open Database"}, "ground_state": {"method": "r²SCAN+rVV10", "program": "dft", "energy_above_hull_meV_per_atom": 200, "magnetic_order": "none"}, "notes_on_the_results": {"notes": ["Electrons, whose edge lies at Γ: 2.80 mₑ along a, 81 at 8° from b and 360 normal to the ab plane, with a harmonic mean of 8.07. Their density-of-states mass, with all bands and valleys, is 8.39 mₑ. At the edge's own wavevector, the next band lies 0.06 eV higher. Among the states within 0.1 eV of the edge, that vertical distance falls to about 0.01 eV.", "The valence band comes within 0.02 eV of its top at Γ too.", "Holes, whose edge lies at the zone-boundary point k = (0, 0, 0.5): 2.79 mₑ along a, 250 at 5° from the normal to the ac plane and 340 at 5° from c, with a harmonic mean of 8.20. Their band comes within 0.02 eV of that edge at Γ, where the gap counts as direct. Their density-of-states mass, with all bands and valleys, is 9.30 mₑ. At the edge's own wavevector, the next band lies 0.11 eV lower. Among the states within 0.1 eV of the edge, that vertical distance falls to about 0.09 eV.", "The remaining notes are on the crystal's structure and ground state.", "Its volume ends 6% smaller than in the measured structure from which it began. The calculation leaves out thermal and zero-point expansion."], "on_the_method": {"known_error": "We have no test on crystals of molecules or on bands as narrow as its electrons' and holes', whose masses depend strongly on the functional, and whose real carriers often hop as small polarons."}}, "run_times": {"this_property": ["r²SCAN+rVV10 single point with band energies, 5 runs (68 atoms, 24 k-points): from 10 s (bands at 1 k-point) to 65 s (bands at 320 k-points) on 16 vCPUs (AMD EPYC), summing to 2.8 min.", "BoltzTraP2, band interpolation and Boltzmann transport (68 atoms, 4 bands, 282 irreducible k-points): 3 s on 4 vCPUs (AMD EPYC).", "Together these used 45 vCPU-minutes."]}}